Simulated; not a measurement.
{"formula": "CrPTeS3", "space_group": "C2/m", "property": "orbital make-up of the electronic states", "method": {"name": "r²SCAN+rVV10, with Löwdin's projections of the states", "program": "our DFT code", "known_error": "In our tests on 61 crystals, our DFT code and VASP agreed within 0.05 eV on a centre and 1 point on a share nine times in ten, but another choice of orbitals often changes a share by 10 to 60% of itself, and typically moves a centre by 0.1 eV, or by 0.3 for an early metal's d and 0.7 for a metal's p."}, "notes": ["Our DFT code projects the states on free atoms' orbitals, made orthogonal by Löwdin's method, and our own script averages over energy, so counts and shares are approximate.", "A shell's centre is the mean energy of the middle 80% of its filled states, over all its element's atoms, and its marks are the means around their 10% and 90% points. Its count includes its share of the bonds, so a formally empty shell has one too.", "Energies are from the valence-band top, and states are counted down to −17 eV. A shell may have gaps between its marks, so its centre is a mean and needn't be a level. Weight in a distant band can pull a mark far out, and the centre too.", "The shares of the highest filled and the lowest empty state are means over any states that are degenerate with them. Those within 0.3 eV can differ, since a flatter band nearby can outweigh that state.", "The rest of the states lies in shells that aren't named, such as most elements' outer s, or in no orbital, as between the atoms. Most metals' empty p shells aren't projected on, so their neighbours' counts and shares take in part of that weight.", "These states are calculated without spin–orbit coupling, which would split Te 5p.", "The remaining notes are on the crystal's structure and ground state.", "Without a U, the gap in r²SCAN+rVV10 of a compound with moments on an open d shell can be several times too narrow.", "r²SCAN+rVV10 can choose the wrong magnetic order, or give one to a crystal that really has none."], "structure": {"cell": {"a": 11.77, "b": 7.607, "c": 6.243, "beta": 90.88}, "sites": [["Cr", "4g", 0, 0.2287, 0], ["P", "4i", 0.1939, 0, 0.1565], ["Te", "4i", 0.4033, 0, 0.222], ["S", "4i", 0.1222, 0, 0.8485], ["S", "8j", 0.1356, 0.2253, 0.2884]], "relaxed_in": "r²SCAN+rVV10", "starting_structure": "a calculated one from the Open Quantum Materials Database"}, "values": {"filled_shells": {"Cr 3d": {"electrons_per_atom": 4.8, "centre_eV": -2.1, "lower_mark_eV": -4.9, "upper_mark_eV": -0.7}, "P 3p": {"electrons_per_atom": 2.9, "centre_eV": null, "lower_mark_eV": null, "upper_mark_eV": -3.7}, "Te 5s": {"electrons_per_atom": 1.8, "centre_eV": -10.85, "lower_mark_eV": -11.9, "upper_mark_eV": -6.2}, "Te 5p": {"electrons_per_atom": 4.2, "centre_eV": -2.35, "lower_mark_eV": -5.8, "upper_mark_eV": -0.6}, "S 3p": {"electrons_per_atom": 4.5, "centre_eV": -3.09, "lower_mark_eV": -6.3, "upper_mark_eV": -0.9}}, "shares_within_0.3_eV_of_the_valence_band_top_percent": {"Te 5p": 48, "S 3p": 40, "Cr 3d": 7, "P 3p": 1, "Te 5s": 1, "the rest": 3}, "shares_within_0.3_eV_of_the_conduction_band_bottom_percent": {"Cr 3d": 35, "S 3p": 19, "Te 5p": 18, "P 3p": 8, "Te 5s": 3, "the rest": 17}, "shares_of_the_highest_filled_state_percent": {"Te 5p": 56, "S 3p": 36, "Cr 3d": 6, "P 3p": 1, "Te 5s": 1, "the rest": 2}, "shares_of_the_lowest_empty_state_percent": {"Cr 3d": 38, "Te 5p": 18, "S 3p": 17, "P 3p": 8, "Te 5s": 4, "the rest": 16}}, "ground_state": {"method": "r²SCAN+rVV10", "program": "our DFT code", "energy_above_hull_meV_per_atom": 70, "magnetic_order": "antiferromagnetic"}, "notes_on_the_results": {"notes": ["Part of P 3p lies far down, among the s bands, which pull its lower mark down to −13.4 eV, and can pull its centre too, which comes out at −7.50 eV, so neither is given as a value."]}, "run_times": {"this_property": ["Our DFT code, r²SCAN+rVV10 single point with density of states (24 atoms, 48 k-points, 360-point k-mesh for the density of states, spin-polarised): 3.3 min on 16 vCPUs (AMD EPYC)."]}}